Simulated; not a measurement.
{"formula": "BaHfN2", "space_group": "P4/nmm", "property": "vacancy", "of": {"defect": "Ba vacancy", "charge": 0}, "method": {"name": "r²SCAN supercell, relaxed in a fixed cell", "program": "dft", "known_error": "In 25 pure metals the vacancy's energy was 0.3 eV from the measured one on average and up to 1.1 eV off, and five vacancies other than O's in compounds with a gap were 0.2 to 1.1 eV too low; no alloy or metallic compound was checked, and of magnetic compounds only two oxides, whose O vacancies were 0.3 and 0.9 eV too high."}, "notes": ["It is in a supercell of 64 atoms that repeats every 11.7 Å.", "In the compound the chemical potential of Ba is at most its element's, and wherever it is lower, the vacancy costs less by as much.", "Only the neutral defect was calculated, though in a crystal with a gap a charged one may cost less.", "The values leave out spin–orbit coupling.", "The remaining notes are on the crystal's structure and ground state.", "The gap in r²SCAN is typically 20 to 30% too narrow, by our tests."], "caution": "Some of these results are doubtful; see the notes after them.", "values": {"formation_energy_with_its_atom_put_in_its_element_eV": 5.18, "the_same_with_no_atom_moved_eV": 6.37, "element_as": "bcc Ba (space group Im-3m)", "change_of_net_moment_muB": null}, "structure": {"origin_choice": 2, "cell": {"a": 4.132, "c": 8.394}, "sites": [["Ba", "2c", 0.25, 0.25, 0.3486], ["Hf", "2c", 0.25, 0.25, 0.9145], ["N", "2a", 0.75, 0.25, 0], ["N", "2c", 0.25, 0.25, 0.679]], "relaxed_in": "r²SCAN", "starting_structure": "a calculated one from the Materials Project"}, "ground_state": {"method": "r²SCAN", "program": "dft", "energy_above_hull_meV_per_atom": 0, "magnetic_order": "none"}, "notes_on_the_results": {"notes": ["Relaxing moves the nearest atoms: 5 N by 0.19 Å outwards on average.", "It has no moment. A state with 1.5 μB lies 0.04 eV lower in this cell. It was set aside, since it lies higher once each has its estimated correction for band filling. That estimate is rough for such a vacancy, so its moment is unsure. The crystal's gap in r²SCAN is 1.67 eV, and the vacancy leaves 2.0 holes in the valence band or near it. Electrons or holes crowd the band of so small a cell, and an estimate of that, 0.22 eV, has been taken off the energy. Even so, the vacancy's energy can lie 0.5 eV from a lone one's.", "Many real oxides, nitrides and halides trap a hole on one or two anions beside a cation's vacancy, and a functional without exact exchange tends to spread it. So such a vacancy's empty levels may lie much deeper in the gap, and nothing here shows that it is a shallow acceptor.", "A learned potential (PET-OMat) gave DFT its first guess, and found no other low minimum by pushing the atoms around this vacancy. Two further starting structures for DFT had a new bond between two of the vacancy's anions. Those gave no clearly lower form."]}, "run_times": {"this_property": ["The learned potential PET-OMat, relaxations of a supercell with a vacancy (63 atoms, 1 defect position): 36 s on 16 vCPUs (AMD EPYC).", "r²SCAN relaxation in a fixed cell, 7 runs (2×2×2 k-mesh): from 21 s (64 atoms, 5 steps) to 78 s (63 atoms, spin-polarised, 5 steps) on 16 vCPUs (AMD EPYC), summing to 6.1 min.", "r²SCAN single point, 7 runs (63 atoms): from 25 s to 59 s (both of those: 2×2×2 k-mesh, spin-polarised) on 16 vCPUs (AMD EPYC), summing to 5.0 min.", "r²SCAN single point (63 atoms, 2×2×2 k-mesh): 35 s on 4 vCPUs (AMD EPYC).", "r²SCAN single point, 2 runs (8 atoms): 8 s (128 k-points) and 10 s (64 k-points) on 4 vCPUs.", "Together these used 3.2 vCPU-hours.", "Its runs, timed or not, include those on the perfect crystal, but not any shared ones behind its element's energy."]}}